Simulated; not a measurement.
{"formula": "CsHgGa2Br8", "space_group": "R-3", "property": "effective masses", "method": {"name": "r²SCAN+rVV10 without spin–orbit coupling or phonons, as the bare bands' conductivity masses, averaged over each edge's carriers at 300 K", "program": "The DFT code and BoltzTraP2 26.3.1"}, "notes": ["A carrier's mass is the harmonic mean over directions.", "The distance to the next band is the least at one k-point, among the states within 0.1 eV of the edge.", "The masses are averaged over magnetic domains.", "The moments are held in their order, which a real crystal may have lost at 300 K. Another order, even of nearly the same energy, can halve or double a heavy mass.", "Values are capped at 50 mₑ. A heavier mass is only rough, and the interpolation's noise can make it far too light.", "The remaining notes are on the crystal's structure and ground state.", "r²SCAN+rVV10 can choose the wrong magnetic order, or give one to a crystal that really has none."], "caution": "Some of these results are doubtful; see the notes after them.", "structure": {"cell": {"a": 6.882, "c": 29.226}, "sites": [["Cs", "3a", 0, 0, 0], ["Hg", "3b", 0, 0, 0.5], ["Ga", "6c", 0, 0, 0.2538], ["Br", "6c", 0, 0, 0.3336], ["Br", "18f", -0.0057, 0.3658, 0.4392]], "relaxed_in": "r²SCAN+rVV10", "starting_structure": "a calculated one from the Alexandria database"}, "values": {"electron_mass_mₑ": 4.1, "electron_masses_by_direction_mₑ": {"in the ab plane": 2.8, "along c": "over 50"}, "electron_density_of_states_mass_mₑ": 4.0, "effective_density_of_conduction_states_at_300_K_per_cm3": 2e+20, "distance_to_the_next_conduction_band_of_its_spin_eV": 2.12, "hole_mass_mₑ": 7.1, "hole_masses_by_direction_mₑ": {"in the ab plane": 4.8, "along c": "over 50"}, "hole_density_of_states_mass_mₑ": 7.8, "effective_density_of_valence_states_at_300_K_per_cm3": 5.5e+20, "distance_to_the_next_valence_band_of_its_spin_eV": 1.65}, "ground_state": {"method": "r²SCAN+rVV10", "program": "dft", "energy_above_hull_meV_per_atom": 73, "magnetic_order": "antiferromagnetic"}, "notes_on_the_results": {"notes": ["Electrons: 2.76 mₑ in the ab plane and 110 along c, with a harmonic mean of 4.08. Their density-of-states mass, with all bands and valleys, is 3.95 mₑ. At the edge's own wavevector, the next band of its spin lies 2.40 eV higher. Among the states within 0.1 eV of the edge, that vertical distance falls to about 2.12 eV.", "Holes: 4.81 mₑ in the ab plane and 150 along c, with a harmonic mean of 7.10. Their density-of-states mass, with all bands and valleys, is 7.83 mₑ. At the edge's own wavevector, the next band of its spin lies 1.78 eV lower. Among the states within 0.1 eV of the edge, that vertical distance falls to about 1.65 eV.", "The gap of these bands, 0.43 eV, is well under HSE06's, 0.93, so their edges may be other states than the real ones, or have other shapes.", "The magnetic cell is twice as large as the crystal's primitive cell. That folds the bands, so the next band can be the same one, brought from another wavevector.", "The remaining notes are on the crystal's structure and ground state.", "In r²SCAN+rVV10, a gap as narrow as this crystal's is often half the real one, or less."], "on_the_method": {"known_error": "We have no test on magnets or on bands as narrow as its electrons' and holes', whose masses depend strongly on the functional, and whose real carriers often hop as small polarons."}}, "run_times": {"this_property": ["r²SCAN+rVV10 single point with band energies, 6 runs (24 atoms, 64 k-points, spin-polarised): from 22 s (bands at 37 k-points) to 3.1 min (bands at 320 k-points) on 16 vCPUs, summing to 9.7 min.", "BoltzTraP2, band interpolation and Boltzmann transport (24 atoms, 4 bands, 496 irreducible k-points): 4 s on 4 vCPUs (AMD EPYC).", "Together these used 2.6 vCPU-hours."]}}